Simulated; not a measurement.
{"formula": "Al(SO4)F", "space_group": "C2/c", "property": "electric field gradients and quadrupole couplings", "method": {"name": "r²SCAN", "program": "dft", "known_error": "In our tests on 74 crystals, 83 quadrupole couplings of various elements lay typically 10% from the measured ones, and within 25% four times in five, though small ones can be far off."}, "notes": ["The gradients are for atoms at rest. Vzz is the tensor's principal value of largest size. A coupling is the size of eQVzz/h, for the isotope's tabulated quadrupole moment Q (Stone, IAEA, INDC(NDS)-0833, 2021). A site's number counts its element's sites in the structure's order.", "The remaining notes are on the crystal's structure and ground state.", "The gap in r²SCAN is typically 20 to 30% too narrow, by our tests."], "caution": "Some of these results are doubtful; see the notes after them.", "structure": {"cell": {"a": 6.549, "b": 7.651, "c": 6.81, "beta": 116.28}, "sites": [["Al", "4a", 0, 0, 0], ["S", "4e", 0, 0.3356, 0.25], ["O", "8f", 0.0803, 0.2257, 0.1201], ["O", "8f", 0.187, 0.448, 0.3962], ["F", "4e", 0, 0.9234, 0.25]], "relaxed_in": "r²SCAN", "starting_structure": "a calculated one from the Open Quantum Materials Database"}, "values": {"sites": {"Al": {"Vzz_1e21_V_per_m2": 0.73, "asymmetry": 0.92, "Vzz_axis": "at 70° to its shortest bond (to F)", "isotope": "27Al", "quadrupole_coupling_size_MHz": 2.58, "highest_NQR_line_MHz": 0.691}, "S": {"Vzz_1e21_V_per_m2": 0.99, "asymmetry": 0.16, "isotope": "33S", "quadrupole_coupling_size_MHz": 1.66, "highest_NQR_line_MHz": 0.832}, "O1": {"Vzz_1e21_V_per_m2": 14.6, "asymmetry": 0.14, "isotope": "17O", "quadrupole_coupling_size_MHz": 9.05, "highest_NQR_line_MHz": 2.7}, "O2": {"Vzz_1e21_V_per_m2": 15.0, "asymmetry": 0.1, "isotope": "17O", "quadrupole_coupling_size_MHz": 9.29, "highest_NQR_line_MHz": 2.78}, "F": {"Vzz_1e21_V_per_m2": 11.6, "asymmetry": 0.21}}}, "ground_state": {"method": "r²SCAN", "program": "dft", "energy_above_hull_meV_per_atom": 0, "magnetic_order": "none"}, "notes_on_the_results": {"notes": ["By Löwdin's projections, Al's p orbital along the axis of Vzz holds 0.40 electrons, and the two across it 0.38 each on average. These counts move charge from anions to cations, so they compare only between sites with like neighbours, and to about 0.03 electron. In our tests an imbalance of under 0.2 electron followed the gradient poorly.", "Where the asymmetry is near 1, Vzz's sign and axis say little.", "The remaining notes are on the crystal's structure and ground state.", "The crystal's relaxation began in space group P-1 with 14 atoms in the primitive cell, and ended within 0.03 Å of the higher symmetry of space group C2/c."]}, "run_times": {"this_property": ["r²SCAN single point with electric field gradients (14 atoms, 280 k-points): 6 s on 16 vCPUs (AMD EPYC).", "r²SCAN single point (14 atoms, 280 k-points): 8 s on 16 vCPUs (AMD EPYC).", "Together these used 3.7 vCPU-minutes."]}}